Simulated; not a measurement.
{"formula": "PaHIBr", "space_group": "R3m", "property": "orbital make-up of the electronic states", "method": {"name": "r²SCAN+rVV10, with Löwdin's projections of the states", "program": "our DFT code", "known_error": "In our tests on 61 crystals, our DFT code and VASP agreed within 0.05 eV on a centre and 1 point on a share nine times in ten, but another choice of orbitals often changes a share by 10 to 60% of itself, and typically moves a centre by 0.1 eV, or by 0.3 for an early metal's d and 0.7 for a metal's p."}, "notes": ["Our DFT code projects the states on free atoms' orbitals, made orthogonal by Löwdin's method, and our own script averages over energy, so counts and shares are approximate.", "A shell's centre is the mean energy of the middle 80% of its filled states, over all its element's atoms, and its marks are the means around their 10% and 90% points. Its count includes its share of the bonds, so a formally empty shell has one too.", "Energies are from the Fermi level, and states are counted down to −12 eV, or −17 for Pa 6d, I 5p and Br 4p. A shell may have gaps between its marks, so its centre is a mean and needn't be a level. Weight in a distant band can pull a mark far out, and the centre too.", "In reality the 5f states of Pa are much changed by spin–orbit coupling and by correlation, which are left out, so their figures are only a rough guide.", "Densities of states are of both spins, and are converged to about 5%, except beside narrow peaks and in dips. Those at the Fermi level are averaged over about 0.1 eV, so beside a steep edge they take in its tail.", "The rest of the states lies in shells that aren't named, such as most elements' outer s, or in no orbital, as between the atoms. Most metals' empty p shells aren't projected on, so their neighbours' counts and shares take in part of that weight.", "The d shell of Pa is wide enough to take in part of the neighbours' states, so its weight in the filled states and at the Fermi level can be too high.", "These states are calculated without spin–orbit coupling, which would split Br 4p and I 5p.", "The remaining notes are on the crystal's structure and ground state.", "Few compounds of Pa have been made, so a missing competing phase is likelier than usual.", "A partly filled 5f shell has several states in r²SCAN, and a calculation can end in one that is up to 0.1 eV per atom above the lowest, with another gap and another ranking of the magnetic orders. In our tests, r²SCAN's volumes for metals with moments on uranium, plutonium or americium ran from 6% too small to 15% too large.", "The ground state's moments on protactinium are the spins alone, without the orbital moments that spin–orbit coupling brings. The real moments on protactinium, and their order, may be quite different, and in many such metals they vanish.", "DFT can miss strong correlation in the 5f bands of protactinium, so the real states at the Fermi level may be quite different.", "Without a U, r²SCAN+rVV10 can turn an insulating oxide or halide with moments into a metal.", "r²SCAN+rVV10 can give a metal moments that are too large, or that the real one lacks, and can choose the wrong order."], "caution": "The crystal's structure or ground state is in some doubt; see the notes after the results.", "values": {"filled_shells": {"Pa 6d": {"electrons_per_atom": 2.3, "centre_eV": -5.01, "lower_mark_eV": null, "upper_mark_eV": -1.3}, "Pa 5f": {"electrons_per_atom": 2.0, "centre_eV": -1.02, "lower_mark_eV": -4.6, "upper_mark_eV": -0.4}, "H 1s": {"electrons_per_atom": 1.0, "centre_eV": -5.37, "lower_mark_eV": -7.0, "upper_mark_eV": -4.2}, "I 5p": {"electrons_per_atom": 5.0, "centre_eV": -4.49, "lower_mark_eV": -6.1, "upper_mark_eV": -3.5}, "Br 4p": {"electrons_per_atom": 5.2, "centre_eV": -5.31, "lower_mark_eV": -6.4, "upper_mark_eV": -4.4}}, "states_at_the_fermi_level_per_eV_per_atom": 0.055, "mean_states_per_eV_per_atom_in_ranges_from_the_fermi_level": {"−1.5 to 0 eV": 0.33, "−0.3 to 0 eV": 0.12, "0 to 0.3 eV": 0.081, "0 to 1.5 eV": 1.24}, "shares_at_the_fermi_level_percent": {"Pa 5f": 69, "Pa 6d": 28, "I 5p": 1, "Br 4p": 1, "the rest": 1}, "states_at_the_fermi_level_per_eV_per_atom_of_its_element": {"Pa 6d": 0.061, "Pa 5f": 0.15, "H 1s": 0.001, "I 5p": 0.002, "Br 4p": 0.001}}, "structure": {"cell": {"a": 3.923, "c": 22.762}, "sites": [["Pa", "3a", 0, 0, 0], ["H", "3a", 0, 0, 0.3344], ["I", "3a", 0, 0, 0.7657], ["Br", "3a", 0, 0, 0.5778]], "relaxed_in": "r²SCAN+rVV10", "starting_structure": "a calculated one from the Alexandria database"}, "ground_state": {"method": "r²SCAN+rVV10", "program": "our DFT code", "energy_above_hull_meV_per_atom": 5, "magnetic_order": "ferromagnetic", "kind_of_order_is_decided_in_this_method": false}, "notes_on_the_results": {"notes": ["Part of Pa 6d lies far down, among the s bands, which pull its lower mark down to −8.8 eV, so that isn't given as a value.", "Within 1.5 eV of the Fermi level the density of states, per eV and atom and averaged over about 0.1 eV, is highest (2.33) at the upper end of that range. Unaveraged, it is under 0.002, as in a gap or a very light band, from about −3.07 to −0.82 eV.", "The remaining notes are on the crystal's structure and ground state.", "The magnetic order is undecided, since the lowest states are too close to rank with confidence."]}, "run_times": {"this_property": ["Our DFT code, r²SCAN+rVV10 single point with density of states (4 atoms, 11×11×11 k-mesh, 20×20×20 k-mesh for the density of states, spin-polarised): 37 s on 16 vCPUs (AMD EPYC)."]}}